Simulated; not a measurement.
{"formula": "PbSbO2Br", "space_group": "Cmcm", "property": "band gap", "method": {"name": "HSE06, without phonons or spin–orbit coupling, but for the values that name the coupling", "program": "dft", "known_error": "In our tests on ten halides of Tl or Pb, HSE06 without spin–orbit coupling missed the measured gap by 0.3 eV on average, either way."}, "notes": ["The change that spin–orbit coupling makes to the gap is from HSE06 made self-consistent with it.", "In our tests on five halides of Tl or Pb, HSE06's gap with the coupling was 0.4 to 1.0 eV narrower than the measured one."], "structure": {"cell": {"a": 5.694, "b": 12.879, "c": 5.503}, "sites": [["Pb", "4c", 0, 0.1112, 0.25], ["Sb", "4c", 0, 0.4249, 0.25], ["O", "8e", 0.2757, 0, 0], ["Br", "4c", 0, 0.7561, 0.25]], "relaxed_in": "r²SCAN", "starting_structure": "a calculated one from the Materials Project"}, "values": {"band_gap_eV": 2.83, "gap_type": "direct", "valence_top_at": "Γ", "conduction_bottom_at": "Γ", "least_direct_gap_eV": 2.83, "band_gap_with_spin_orbit_eV": 2.67, "least_direct_gap_with_spin_orbit_eV": 2.67}, "measured": ["Measured on PbSbO2Br (alloy, I4/mmm): band gap 2.67 eV (UV/Vis diffuse reflectance)."], "ground_state": {"method": "r²SCAN", "program": "dft", "energy_above_hull_meV_per_atom": 0, "band_gap_eV": 2.37, "band_gap_with_spin_orbit_eV": 2.2, "magnetic_order": "none"}, "run_times": {"this_property": ["HSE06 single point with band energies, 2 runs (10 atoms): 14 s (48 k-points, bands at 4 k-points) and 15 s (3×3×3 k-mesh, bands at 1 k-point) on 16 vCPUs (Intel Xeon).", "HSE06+SOC single point with band energies (10 atoms, 3×3×3 k-mesh, bands at 1 k-point): 67 s on 16 vCPUs (Intel Xeon).", "Together these used 26 vCPU-minutes."]}}